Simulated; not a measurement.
{"formula": "Sc6CP2S3", "space_group": "C2/m", "property": "relaxed structure and formation energy", "method": {"name": "r²SCAN", "program": "dft", "known_error": "On compounds other than oxides and halides in our tests, it missed measured formation enthalpies by 0.06 eV per atom and volumes by 1.6% on average. Its competing phases and elements may have used any of our builds. Put on one zero, their energies agreed within 0.13 meV per atom in nine of ten, but about one magnetic run in fifty ended in another state."}, "notes": ["A learned potential took the relaxation's first steps, and DFT finished it. No distortion of lower symmetry was looked for, except any that an order of spins or orbitals brings, so the crystal may be unstable against one.", "The hull is built from a list of measured and predicted phases of these elements, in the same method. Most of those were relaxed by a learned potential and then loosely by DFT, which in a few left the potential's cell as it was.", "In our tests the cohesive energies of 22 transition metals missed by 0.4 eV per atom on average, and a compound carries its elements' errors in proportion.", "The states at the Fermi level are averaged over about 0.1 eV.", "A label such as Sc1 counts that element's sites, in the structure's order.", "Our list of phases has no other structure of this formula, so none was compared."], "structure": {"cell": {"a": 16.038, "b": 3.622, "c": 7.383, "beta": 103.7}, "sites": [["Sc", "4i", 0.1483, 0, 0.0766], ["Sc", "4i", 0.1655, 0, 0.5788], ["Sc", "4i", 0.4992, 0, 0.7853], ["C", "2a", 0, 0, 0], ["P", "4i", 0.3336, 0, 0.6683], ["S", "2c", 0, 0, 0.5], ["S", "4i", 0.3324, 0, 0.1645]], "relaxed_in": "r²SCAN", "before_relaxation": {"source": "a calculated one from the Alexandria database", "space_group": "C2/m", "cell": {"a": 16.069, "b": 3.629, "c": 7.39, "beta": 103.66}, "sites": [["Sc", "4i", 0.148, 0, 0.0761], ["Sc", "4i", 0.1653, 0, 0.5787], ["Sc", "4i", 0.4993, 0, 0.7853], ["C", "2a", 0, 0, 0], ["P", "4i", 0.3335, 0, 0.6685], ["S", "2c", 0, 0, 0.5], ["S", "4i", 0.3321, 0, 0.1646]]}}, "values": {"formation_energy_eV_per_atom": -1.814, "energy_above_hull_meV_per_atom": 23, "cohesive_energy_eV_per_atom": 5.77, "band_gap_eV": 0.0, "states_at_fermi_level_per_eV_per_atom": 0.3, "unenhanced_sommerfeld_coefficient_mJ_per_K2_per_mol_of_atoms": 0.71, "density_g_per_cm3": 3.51, "volume_Å3_per_atom": 17.36, "magnetic_order": "none", "dimensions_of_bonding": 3, "is_polar": false, "nearest_neighbours_Å": {"Sc–C": 2.31, "Sc–P": 2.57, "Sc–S": 2.58}, "neighbours": {"Sc1": "1 C at 2.31 Å, 2 P at 2.58 Å, 3 S (2 at 2.61 and 1 at 2.87 Å) and 8 Sc at 3.33 to 3.75 Å [ScCP₂S₃ octahedron, angles 83 to 97°]", "Sc2": "3 P (2 at 2.57 and 1 at 2.62 Å), 3 S (1 at 2.58 and 2 at 2.62 Å) and 12 Sc at 3.62 to 3.88 Å [ScP₃S₃ octahedron]", "Sc3": "2 C at 2.40 Å, 1 P at 2.59 Å, 3 S (1 at 2.64 and 2 at 2.78 Å) and 7 Sc at 3.16 to 3.62 Å [ScC₂PS₃ octahedron, angles 81 to 98°]", "C": "6 Sc (2 at 2.31 and 4 at 2.40 Å)", "P": "6 Sc at 2.57 to 2.62 Å", "S1": "6 Sc (2 at 2.58 and 4 at 2.78 Å)", "S2": "6 Sc at 2.61 to 2.87 Å"}, "lowest_mixture_of_other_formulas": [{"formula": "Sc3CS2", "space_group": "C2/m", "share_of_atoms": 0.5, "formation_energy_eV_per_atom": -1.777, "structure_is_by_analogy": true}, {"formula": "Sc3P2S", "space_group": "Immm", "share_of_atoms": 0.5, "formation_energy_eV_per_atom": -1.899, "structure_is_from": "OQMD"}], "energy_above_that_mixture_meV_per_atom": 23}, "notes_on_the_results": {"notes": ["Through its 1 C, 2 P and 3 S, Sc1 shares edges with 12 Sc, and corners with 6 Sc (Sc–C/P/S–Sc 173 to 180°). Through its 3 P and 3 S, Sc2 shares edges with 12 Sc, and corners with 6 Sc (Sc–P/S–Sc 173 to 180°). Through its 2 C, 1 P and 3 S, Sc3 shares edges with 12 Sc, and corners with 6 Sc (Sc–C/P/S–Sc 175 to 180°).", "The formation energy is relative to hcp Sc (ferromagnetic in r²SCAN, unlike the real metal; the moments lower that metal by about 40 meV per Sc atom), graphite, black P (measured enthalpies usually start from red P or else from white P, which lies higher) and orthorhombic S₈.", "No lower state came from starting with parallel spins."]}, "run_times": {"relaxation_and_ground_state": ["The learned potential PET-MAD, first guess at the structure, which DFT may not use (12 atoms): 15 s on 4 vCPUs (AMD EPYC).", "r²SCAN single point, 2 runs (12 atoms): 12 s (160 k-points, light settings) and 17 s (60 k-points, spin-polarised) on 4 vCPUs (AMD EPYC).", "r²SCAN single point, 3 runs (12 atoms): from 6 s (160 k-points, spin-polarised, light settings) to 10 s (450 k-points) on 16 vCPUs (AMD EPYC), summing to 25 s.", "r²SCAN relaxation (12 atoms, 200 k-points, 5 steps): 13 s on 16 vCPUs (AMD EPYC).", "r²SCAN single point with band energies (12 atoms, 240 k-points, bands at 282 k-points): 14 s on 16 vCPUs (AMD EPYC).", "Together these used 17 vCPU-minutes."]}}